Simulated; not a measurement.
{"formula": "Sr4Te3S", "space_group": "P2/c", "property": "dielectric response", "method": {"name": "r²SCAN perturbation theory for the field, and r²SCAN+rVV10 finite displacements for the vibrations, at 0 K", "program": "dft", "known_error": "In our tests against measurements, in r²SCAN, electronic permittivities of main-group and closed-shell compounds were typically 4% too high (65 crystals), and static ones under 20 were 4% off (85, mostly measured at room temperature)."}, "notes": ["The indices and the reflectance, at normal incidence, hold well below the gap and above the vibrations, and the polarisability is by Clausius and Mossotti's relation. A single permittivity is a mean over directions, and the single index and the reflectance follow from the mean electronic permittivity. The principal indices are listed lowest first, and the birefringence is their spread.", "Tensors have x along a and y in the plane of a and b, and a Born tensor is that of the atom at its site's listed position, with a row for each direction of the field. An element's sites are numbered in the structure's order.", "The listed frequencies are harmonic, at Γ and transverse, with each degenerate set given once. Stability away from Γ wasn't calculated.", "The values leave out spin–orbit coupling.", "The remaining notes are on the crystal's structure and ground state.", "The gap in r²SCAN+rVV10 is typically 20 to 30% too narrow, by our tests.", "With spin–orbit coupling a gap in r²SCAN+rVV10 is usually too narrow, so it needn't be nearer the real one than the gap without."], "structure": {"cell": {"a": 7.985, "b": 9.22, "c": 7.958, "beta": 109.52}, "sites": [["Sr", "4g", 0.2563, 0.1359, 0.0113], ["Sr", "4g", 0.2687, 0.3846, 0.4962], ["Te", "2e", 0, 0.1262, 0.25], ["Te", "2e", 0, 0.6234, 0.25], ["Te", "2f", 0.5, 0.8734, 0.25], ["S", "2f", 0.5, 0.3792, 0.25]], "relaxed_in": "r²SCAN+rVV10", "starting_structure": "a calculated one from the Alexandria database"}, "values": {"static_permittivity": 11.1, "electronic_permittivity": 5.16, "ionic_permittivity": 5.92, "refractive_index": 2.27, "principal_refractive_indices": [2.269, 2.271, 2.273], "birefringence": 0.004, "reflectance_below_the_gap": 0.151, "electronic_polarisability_Å3_per_formula_unit": 38.3, "static_permittivity_tensor": [[11.0, 0, 0.1], [0, 11.1, 0], [0.1, 0, 11.1]], "electronic_permittivity_tensor": [[5.15, 0, -0.01], [0, 5.16, 0], [-0.01, 0, 5.16]], "born_charges_e": [{"site": "Sr1", "mean": 2.34, "tensor": [[2.38, -0.04, -0.05], [-0.04, 2.3, -0.05], [-0.04, -0.05, 2.34]]}, {"site": "Sr2", "mean": 2.38, "tensor": [[2.36, -0.02, 0.05], [-0.03, 2.43, -0.05], [0.04, -0.05, 2.36]]}, {"site": "Te1", "mean": -2.31, "tensor": [[-2.36, 0, 0.04], [0, -2.27, 0], [0.04, 0, -2.29]]}, {"site": "Te2", "mean": -2.28, "tensor": [[-2.26, 0, -0.06], [0, -2.3, 0], [-0.06, 0, -2.28]]}, {"site": "Te3", "mean": -2.26, "tensor": [[-2.25, 0, 0.02], [0, -2.28, 0], [0.02, 0, -2.27]]}, {"site": "S", "mean": -2.6, "tensor": [[-2.61, 0, -0.01], [0, -2.6, 0], [0, 0, -2.58]]}], "infrared_active_frequencies_cm-1": [61, 70, 70, 79, 89, 94, 96, 97, 103, 110, 113, 115, 121, 132, 146, 147, 148, 160, 160, 175, 176], "permittivity_that_each_adds": [0.02, 0.08, 0.09, 0.04, 0.02, 0.64, 0.54, 0.43, 0.18, 0.44, 0.26, 0.11, 0.01, 0.18, 0.36, 0.54, 0.27, 0.01, 0.78, 0.45, 0.47], "other_optical_frequencies_cm-1": [53, 54, 60, 71, 72, 78, 80, 88, 99, 101, 102, 109, 110, 114, 116, 121, 137, 147, 148, 151, 159, 165, 174, 184], "highest_polar_longitudinal_frequency_cm-1": 214}, "ground_state": {"method": "r²SCAN+rVV10", "program": "dft", "energy_above_hull_meV_per_atom": 38, "magnetic_order": "none"}, "notes_on_the_results": {"notes": ["Of the 5.92 that the ions add to the mean permittivity, 0.78 comes from the vibration at 160 cm⁻¹ (kinetic energy 89% S), 0.64 from that at 94 cm⁻¹ (57% Te and 40% Sr) and 0.54 from that at 96 cm⁻¹ (68% Te and 30% Sr). The polar vibrations' mean frequency, weighted by what each adds and taken over inverse squares, is 117 cm⁻¹.", "The lowest optical vibration's kinetic energy is 58% Te and 41% Sr, and the highest one's 97% S.", "The structure's symmetry forbids piezoelectricity."]}, "run_times": {"this_property": ["r²SCAN+rVV10 finite-difference Γ-point phonons with their ground state (16 atoms, 36 k-points): 3.8 min on 16 vCPUs (Intel Xeon).", "r²SCAN DFPT permittivity and Born charges with their ground state (16 atoms, 36 k-points, further k-points of its own for the field's response): 1.9 min on 16 vCPUs (Intel Xeon).", "Together these used 91 vCPU-minutes."]}}